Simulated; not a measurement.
{"formula": "ZnIn2Te3Se", "space_group": "P1", "property": "point defect", "of": {"defect": "Sn on In's site", "site": ["In", "1a", 0.2355, 0.7572, 0.4841]}, "method": {"name": "DD-RSH-CAM supercell at one k-point, with the atoms held where r²SCAN+rVV10 left them after a search in PBEsol, and corrected for its size", "program": "VASP 6.6.1, with our DFT code for the band gap and the permittivities, and pydefect 0.10.1 for the correction", "known_error": "Seventeen donors' levels were 0.19 eV from measured ones on average, but the six deeper than 0.1 eV were 0.4 off and the worst 1.7."}, "notes": ["Charges from +1 to −1 were calculated, in a supercell of 49 atoms whose images lie 11.3 Å apart. There, at one mean-value k-point, away from Γ, VASP relaxed twelve defect structures with PBEsol, and then, with r²SCAN+rVV10, the best at each charge that the defect held. A relaxation stops, often at its first step in the second functional, once it is predicted to gain under 4 meV more in the first or 8 meV in the second, and that gain is counted. One that runs out of steps may have up to 50 meV left. The size correction (after Kumagai and Oba) uses a static permittivity of 11.1 to 11.8 by axis. Of two sites it is on the one that is lowest at a charge of +1, by 0.04 eV in PBEsol. Its other charges were started only there, and on another site its levels may differ.", "Only the nearest neighbours are listed, so longer bonds may be left out.", "The remaining notes are on the crystal's structure and ground state.", "The gap in r²SCAN+rVV10 is typically 20 to 30% too narrow, by our tests.", "With spin–orbit coupling a gap in r²SCAN+rVV10 is usually too narrow, so it needn't be nearer the real one than the gap without."], "caution": "Some of these results are doubtful; see the notes after them.", "structure": {"cell": {"a": 6.047, "b": 6.06, "c": 7.409, "alpha": 65.96, "beta": 65.98, "gamma": 89.43}, "sites": [["Zn", "1a", 0, 0, 0], ["In", "1a", 0.2355, 0.7572, 0.4841], ["In", "1a", 0.4818, 0.5195, 0.9975], ["Te", "1a", 0.393, 0.3567, 0.7263], ["Te", "1a", 0.6425, 0.1416, 0.2621], ["Te", "1a", 0.8585, 0.9348, 0.7283], ["Se", "1a", 0.0877, 0.6283, 0.247]], "relaxed_in": "r²SCAN+rVV10", "starting_structure": "a calculated one from the Open Quantum Materials Database"}, "values": {"host_band_gap_eV": 1.89, "stable_charges": [1, 0, -1], "transition_levels": [{"charges": "+1/0", "above_valence_band_eV": 1.32, "below_conduction_band_eV": 0.57}, {"charges": "0/-1", "above_valence_band_eV": 1.44, "below_conduction_band_eV": 0.46}]}, "ground_state": {"method": "r²SCAN+rVV10", "program": "our DFT code", "energy_above_hull_meV_per_atom": 9, "magnetic_order": "none"}, "notes_on_the_results": {"notes": ["VASP then ran DD-RSH-CAM on three of the defect's structures and on the perfect cell, with the atoms held. Those are the states that were stable in r²SCAN or might become so, and the hybrid hasn't tested any other charge. The valence-band top is the perfect cell's highest level, moved by r²SCAN's step from its k-point to the true top, and the gap of 1.9 eV is DD-RSH-CAM's by our DFT code. These values leave out spin–orbit coupling, which narrows the ground state's gap by 0.21 eV. DD-RSH-CAM's share of exact exchange falls from 100% at short range to 12% at long range, which is the inverse of the crystal's electronic permittivity, and is half way between at 0.4 Å.", "As the Fermi level rises through the gap, the defect's charge goes from +1 to 0, then −1. (+1/0) lies 1.32 eV above the valence-band top and 0.57 eV below the conduction-band bottom. (0/−1) lies 1.44 eV above the valence-band top and 0.46 eV below the conduction-band bottom.", "Counting from the valence-band top, the study from r²SCAN+rVV10's energies, in HSE06's gap of 1.6 eV, has (+1/0) at 1.06 eV; (0/−1) at 1.22 eV. That puts (+1/0) 0.58 eV and (0/−1) 0.42 eV below HSE06's conduction-band bottom.", "At a charge of +1, it has 1 Se at 2.60 Å and 3 Te at 2.79 Å, where In had 1 Se at 2.63 Å and 3 Te at 2.80 Å. At a charge of 0, with one unpaired electron and 87% of the atoms' spin on one Sn, three Te and one Se, it has 1 Se at 2.76 Å and 3 Te at 2.92 Å, where In had 1 Se at 2.63 Å and 3 Te at 2.80 Å. At a charge of −1, it has 3 Te at 2.98 to 3.06 Å and 1 Se at 2.99 Å, where In had 1 Se at 2.63 Å and 3 Te at 2.80 Å, and lies 0.3 Å off the site.", "The charge 0 is stable by only 0.06 eV, which is within this method's error, so it may not be stable at all."]}, "run_times": {"this_property": ["Our DFT code, r²SCAN DFPT permittivity and Born charges with their ground state (7 atoms, 120 k-points, 448-point k-mesh for the density and further k-points of its own for the field's response): 2.9 min on 16 vCPUs (AMD EPYC).", "Our DFT code, RPA@r²SCAN dielectric matrix at one q-point with its ground state (7 atoms, 4 k-points, 928 empty bands, 150 eV screening cutoff): 23 s on 16 vCPUs (AMD EPYC).", "Our DFT code, DD-RSH-CAM single point (7 atoms, 100 k-points): 2.9 min on 32 vCPUs (Intel Xeon).", "Our DFT code, DD-RSH-CAM's screened stand-in single point with band energies (7 atoms, 100 k-points, bands at 3 k-points): 3.7 min on 32 vCPUs (Intel Xeon).", "Our DFT code, r²SCAN single point, 2 runs (7 atoms): 15 s (48 k-points) and 35 s (180 k-points) on 4 vCPUs (AMD EPYC).", "Our DFT code, r²SCAN single point with band energies (7 atoms, 48 k-points, bands at 196 k-points): 14 s on 16 vCPUs (AMD EPYC).", "Our DFT code, r²SCAN single point with band energies (7 atoms, 48 k-points, bands at 22 k-points): 16 s on 4 vCPUs (AMD EPYC).", "Our DFT code, HSE06 single point with band energies (7 atoms, 100 k-points, bands at 3 k-points): 2.4 min on 32 vCPUs (Intel Xeon).", "Our DFT code, r²SCAN single point with band energies (7 atoms, 100 k-points, bands at 4 k-points): 20 s on 4 vCPUs (Intel Xeon).", "Our DFT code, r²SCAN DFPT Γ-point phonons, permittivity and Born charges with their ground state (7 atoms, 120 k-points, 448-point k-mesh for the density and further k-points of its own for the field's response): 4.7 min on 16 vCPUs (Intel Xeon).", "pydefect, finite-size charge corrections, 19 runs: 2 s each on 4 vCPUs, summing to 38 s.", "Its runs, timed or not, include those on the perfect crystal, and the semilocal search for the defect's structures."]}}